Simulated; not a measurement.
{"film": "Mo", "face": "Mo(321)", "precursor": "MoO2(acac)2", "co_reactants": ["O3"], "abbreviations": {"Hacac": "acetylacetone (enol), C5H8O2", "acac": "acetylacetonate, C5H7O2"}, "about": "A calculated cycle of thermal atomic layer deposition (ALD), in growth on one face of the film itself, so it says nothing of nucleation on another material. Its values are calculated, and use a measurement only where they say so. The precursor and the process may never have been tried, and volatility wasn't calculated. * marks an adsorbed species, (g) a gas and (s) a solid. Formulas show which atoms are joined, and no multiple bonds.", "caveat": "In rev-vdW-DF2's tests of this slab with Cl, CO and an adatom, a finer k-mesh than the energies' moved an energy of adsorption by up to 0.02 eV (0.9%), a wider cell (where the site was the same) by 0.010 eV (0.5%), and more held layers by 0.007 eV (0.4%), where the percentages are of those energies' mean size.", "series": ["Thermal ALD on Mo(321) with O3, in which the metal's precursor changes", "Thermal ALD on Mo(321) from MoO2(acac)2, in which the co-reactant changes", "Thermal ALD from MoO2(acac)2 and O3, in which the film or its face changes"], "conditions": "MoO2(acac)2 at 10 Pa for 2 s, then O3 at 100 Pa for 10 s, each followed by 5 s in vacuum.", "method": {"slab": "The slab was cut from the crystal at rev-vdW-DF2's lattice (a = 3.149 Å), and is 8.2 Å thick, with its lowest 45% of atoms held. It has narrow (110) terraces, between close-packed steps.", "dft": "Plane-wave PAW DFT in our DFT code. Each adsorbed fragment and each step was calculated alone on a slab about 11 to 14 Å wide. Learned potentials proposed poses and paths, and rev-vdW-DF2 gave the structures and the adsorbates' harmonic vibrations. r²SCAN+rVV10, optB88-vdW and RPBE are single points on those. optB88-vdW is close kin to rev-vdW-DF2, so their agreement shows little. RPBE has no dispersion, and can leave a molecule unbound on those structures, which acts as a false barrier to its landing, so its kinetics means little for bulky precursors.", "network": "The steps were listed by rule: the loss of each ligand, the scissions of small fragments, chosen transfers of H and of ligands, and the ways to volatile products. A step outside that list may be faster. A metal complex or silane that any of our cycles doses is taken only in the pose in which it lands, even where a step makes it on the face. Some have a form that is lower by 0.2 to about 2 eV, so such a step can be far too slow. A larger ligand breaks down only by the one or two routes that a rough search with the learned potential PET-MAD found easiest, and takes H in one order. That choice matters: for one Ru precursor, adding other cycles' carbon fragments cut the growth 7 to 600 times, and the precursor's own deposition thousands of times.", "rates": "Harmonic transition-state theory, on the adsorbates' own modes less a saddle's lowest, with those under 50 cm⁻¹ raised to that, and ideal gases with their full entropy. There's no tunnelling, and equivalent paths count once. Diffusion and a molecule's landing in its adsorbed state are assumed to have no barrier. An atom joins or leaves a solid, with no barrier, as a bare adatom. On a flat face a lone one usually lies well above the solid, so the last ligand may leave more easily at a real step or island. A metal atom can also do so with one of the face's O, as at a kink, and in a further run with one halogen. Either can give etching, which may or may not be real. Where DFT's layers of a compound film's own elements, or of Al or Zn, gather into islands, atoms also pass straight between those and the solids, which can speed etching as well as growth, though a step's values are a lone adatom's. Other atoms first have to leave theirs.", "simulation": "Our own mean-field rate equations, with 15 sites a nm² and nothing fitted to measurements, ran from the clean face for up to 100 cycles. Residues can go on building up for thousands, so even a growth that isn't marked as still changing may later fall, or stop. By-products never return, one with a metal, Si or B but no C or H leaves no faster than its vapour pressure in that functional allows (where it isn't also a reactant, and the calculated solids and 100 Pa of O2 can make it up; RPBE's is often many powers of ten above the others', and can give false etching), and the face keeps its structure. In a cycle, residues stay on top and block the face, and a solid that their chemical potentials favour is only noted. The precursor was also run by itself, on the steps that all its cycles on this face share, and once more with its metal's carbides, nitrides, oxides and phosphides free to grow and one atomic layer of the film within reach. Any carbon of its own can also become graphite, with no barrier, in a third such run, and in no other. In those three its own O, and its N except on a nitride, are crowded as its other fragments are. No other solid has a surface of its own, so the model can miss the growth of an oxide that ends a real window. The cycles ended sooner only where they repeated exactly, or were very slow to integrate. Any others are marked as still changing if their deposit varied by over 5% plus 0.005 atoms a nm² in the last 30, unless they swing. A swing's mean can depend on the time steps. Bare foreign adatoms that are under 1e-20 a site name no solid, unless the face also holds islands of them, or bare carbon chains.", "crowding": "A fragment's binding weakens as in DFT's layers of it, or of one with the same two or more atoms other than H, and steeply beyond the densest, which a small cell can make too sharp for a large ligand. Any other, and NH3, is raised by the layer's spreading pressure times its van der Waals footprint, and if it's volatile by at most its binding. Any attraction in DFT's layers is left out, unless single atoms gather into islands. A gas with a calculated vapour pressure counts as volatile above 1e-4 Pa, a sharp switch that can itself start or stop the growth. Only this cycle's own layers lend their curves, so another cycle on this face may crowd the same fragment differently. A molecule that may lie on top of the layer takes almost no room, so one that evaporates slowly can pile up past a layer. A metal complex's saddle is raised as its reactants are, and any other by the mean of its two sides. There are no hydrogen bonds between unlike species, so NH3 and H2O are hindered too much. In 5678 of our rev-vdW-DF2 calculations of a fragment or a saddle in a layer of another, made after this rule was chosen, the mean rise was 0.52 eV, and 0.80 eV by this rule, whose mean error was 0.50 eV (77% of the rises' mean size). 40% of those layers were of O, CO, Cl or F, and 75% on pure metals. A full layer can jam, since a step's products need their whole size in it, which can give a false lack of growth. Growth can be very sensitive to those sizes: making one residue 7% smaller cut one cycle's a hundredfold, and giving fragments that differ only in H their own sizes, in place of one, moved some onsets by over 200 K, in several functionals alike. The model also assumes that H crowds only H, that bare metal atoms crowd only each other, that a co-reactant's own O, N, halogen, Si, B, Al or Zn species crowd only each other (but for O beside a halide or oxide precursor), and that all the rest crowd each other. In DFT's layers those groups do crowd each other. The assumption stands in for a real layer's defects and for reactions on top of it, so the groups' amounts can add up to more than a real face holds. One further run has a single group. Where a layer was calculated in two cells, and its lone fragment binds more strongly in the wider one than in the narrower, that gain is left out, as is any smaller repulsion."}, "checks_against_measurements": ["This model missed our pass mark against published processes (70% of each outcome right, and temperatures within 50 K, better than guessing their median and 75% in order). So did an earlier version, whose cases guided its changes. It ran at its own doses, on flat faces, and is fitted to no case, but wasn't built blind to any. Growth counted, self-limited or not, at any temperature that the paper tried, unless one foreign solid stayed favoured. The figures are rev-vdW-DF2's. Its new cases are too few for a pass. Of 6 processes that grew the metal, it grew it in 3, but all of those are just old cases with one more dose. In 6 that grew an oxide or a nitride, it grew no metal, but nothing else either. For 7 precursors, its temperatures of decomposition were a mean 219 K from the published ones (42% of the absolute temperature; +162 K with its sign), or 120 K (23%; +40 K) if their carbon can become graphite, against 85 K for guessing their median. Many of the published ones are only upper bounds, and one is disputed. On the old cases, which are no test of the changes, it grew the metal in 19 of the 24 that did (RPBE in 4, and rev-vdW-DF2 in 2 if every adsorbate crowds every other), and wrongly in 3 of the 11 that didn't. It was off by 78 K (16%; +58 K) in 18 lowest reported temperatures of growth, against 47 K for guessing, and by 267 K (50%; +255 K) in 8 of decomposition, or 126 K (24%; +37 K) with graphite, against 86 K. Temperatures outside 50 to 650 °C count as those ends, and without graphite 9 of the 15 precursors didn't decompose below 650 °C. Most of the processes that grew the metal burn the ligands of Ru, Rh or Ir, and none confirms the model's growth from a chloride, or of a silicide or an aluminide.", "The model also missed our pass mark on published processes for Co, Cu, Ni, Pt, W and four nitrides, with no silicide or aluminide among them. They were listed beforehand, but the model was then changed after runs on closely related cycles, and a few weren't calculated. In rev-vdW-DF2 it grew the metal in 13 of 15 that did (7 if every adsorbate crowds every other, and 4 in RPBE), though two of those were only a Cu precursor's own decomposition. The count stayed at 13 until more of nitrogen's steps were added, which made it 14, but that came after these results had been seen, so the gain is no test. It grew the metal in just 2 of 12 more that had been set aside as poorer tests. It grew a conducting nitride in 2 of 10 that did, and only from 450 °C. Of 28 that gave an oxide, another nitride or nothing, it wrongly grew the conductor in 11 (4 with that crowding), and nothing in 14. With O₂ or O₃ as the only co-reactant, all 12 processes of Co, Cu, Ni and W really gave oxides, but it gave the metal in 7. It was off by a mean 122 K (23% of the absolute temperature; +89 K with its sign) in 11 lowest reported temperatures of growth, most of all on the nitrides, against 79 K for guessing their median. In 11 temperatures of decomposition, many only bounds and none on Cu or Ni, it was off by 264 K (51%; +264 K), or 135 K (26%; +84 K) with graphite, against 66 K. Those figures count as 650 °C the 2 that didn't grow below that, and the 7 that didn't decompose (1 with graphite).", "Against the tabulated enthalpies of 26 whole reactions of 12 precursors (halides, carbonyls and RuO₄), for each molecule of precursor, the mean absolute error was 1.57 eV (47% of the mean size) in rev-vdW-DF2, 1.59 (47%) in r²SCAN+rVV10, 1.94 (57%) in optB88-vdW and 1.76 (52%) in RPBE. Every one was too far uphill in every method, so the methods' spread doesn't show this error. VASP repeated three of them in all but RPBE, and was a further 0.05 to 0.36 eV uphill (2% to 13% of the error). In rev-vdW-DF2, 93 differences between them of over 0.3 eV (5.1 on average) were 15% off, and 95% had the right sign. So rev-vdW-DF2 missed our pass mark (0.5 eV and 15%). For 3 that burn two precursors' ligands, the mean absolute error was 5.53 eV (8.9% of the mean size) in rev-vdW-DF2, 4.46 (7.1%) in r²SCAN+rVV10, 5.67 (9.1%) in optB88-vdW and 4.88 (7.8%) in RPBE. So rev-vdW-DF2 missed our pass mark (the same).", "Against 15 barriers of small molecules on Ru, Rh, Ir and NiAl, derived from measurements (three are those of functionals that match molecular beams, one of them RPBE), the mean absolute error was 0.41 eV (46% of the mean size) in rev-vdW-DF2, 0.50 (55%) in r²SCAN+rVV10, 0.35 (39%) in optB88-vdW and 0.16 (18%) in RPBE. On average rev-vdW-DF2 put the 7 from the gas 0.56 eV (77%) too low, the 5 splittings on the surface 0.29 eV (31%) too low and the 3 recombinations 0.28 eV (22%) too high. In rev-vdW-DF2, 29 differences between them of over 0.2 eV (0.87 on average) were 58% off, and 86% had the right sign. So rev-vdW-DF2 missed our pass mark (0.2 eV and 25%, with differences under 50% off and 85% right in sign). RPBE met it. Trends between faces are barely tested. No measured case had a halogen, a precursor or a large ligand, or was on Mo or a silicide.", "Against 9 binding energies of H, O and small molecules on Ru, Rh and Ir, derived from measurements, the mean absolute error was 0.33 eV (29% of the mean size) in rev-vdW-DF2, 0.49 (43%) in r²SCAN+rVV10, 0.33 (29%) in optB88-vdW and 0.29 (25%) in RPBE. In rev-vdW-DF2, all of them were too strong. RPBE's error is mostly that of NH₃ and two alkanes, which it binds too weakly or not at all. In rev-vdW-DF2, 7 differences between them of over 0.2 eV (0.61 on average) were 25% off, and 100% had the right sign. So rev-vdW-DF2 missed our pass mark (0.2 eV and 25%, with differences under 50% off and 85% right in sign). Trends between faces are barely tested. No measured case had a halogen, a precursor or a large ligand, or was on Mo or a compound."], "this_network": {"fragments": 93, "steps": {"with a saddle": 171, "with no saddle on their lowest proposed path": 5, "with an estimated top": 5, "dropped, since a fragment of theirs falls apart by itself": 1}, "layers": 11}, "how_steps_are_given": "Each functional's list is the reaction energy and the barrier (electronic, in eV), and log10 of the rate constant per second at 200, 300 and 400 °C. All are for the bare face, and count from reactants that lie apart, so crowding changes them. A rate is the constant times each reactant's coverage, and a landing's is for one site at its dose's pressure. The bonds and the prefactor are rev-vdW-DF2's, and the prefactor goes with the electronic barrier at 300 °C. The lists of fastest steps rank only scissions, chosen transfers and desorption, and not additions or most other reverse steps, which may be faster.", "cycle": {"simulation": "rev-vdW-DF2's at 400 °C", "outcome": "no growth of Mo, with solid MoO2 favoured", "route": "A closed route for one unit of film, which doesn't run at any useful rate. It's pieced together from the commonest steps in any of that simulation's cycles, with a preference for taking up a co-reactant and for ordinary by-products.", "net": {"reaction": "MoO2(acac)2(g) + 11/3 O3(g) → Mo(s) + 10 CO(g) + 7 H2O(g)", "electronic energy, and free energy at 200, 300 and 400 °C with each gas at 1 bar, in eV": {"rev-vdW-DF2": [-14.25, -24.02, -25.93, -27.81], "r²SCAN+rVV10": [-15.01, -24.78, -26.69, -28.57], "optB88-vdW": [-14.55, -24.32, -26.23, -28.11], "RPBE": [-16.47, -26.25, -28.15, -30.04]}, "agreement": "The functionals agree on the sign at 300 °C, where they differ by up to 2.22 eV, or 8% of its mean size.", "by_other_methods": {"about": "Enthalpy at 298 K, partly from measurement. The gases and the solid's free atoms are in each method, in Gaussians, with rev-vdW-DF2's vibrations. The atoms condense by their elements' measured enthalpies of sublimation (CRC Handbook, 2000), and a compound forms from its elements in rev-vdW-DF2. It has no spin–orbit coupling, whose lowering of a heavy atom would put deposition further downhill. No rate or simulation uses it. Against the tabulated enthalpies of 12 reductions of gaseous halides and oxides by H₂, the mean absolute error was 0.46 eV (20% of the mean size) in ωB97M-V, 0.55 (23%) in ωB97M(2) and 0.35 (15%) in CCSD(T). So ωB97M-V missed our pass mark (0.5 eV and 15%). On the 26 reactions by which the slabs' methods were checked, the mean absolute error was 0.72 eV (21% of the mean size) in ωB97M-V, 0.85 (25%) in ωB97M(2) and 0.32 (9.4%) in CCSD(T). On the 3 that burn ligands, the mean absolute error was 1.68 eV (2.7% of the mean size) in ωB97M-V, 1.68 (2.7%) in ωB97M(2) and 0.32 (2.1%) in CCSD(T) (on the 1 that gave a value). No scored case had Rh or Ir.", "enthalpy_at_25_°C_eV": {"CCSD(T)": -22.46, "ωB97M-V": -23.1, "ωB97M(2)": -22.15}}}, "doses": [{"dose": "MoO2(acac)2", "sum": "MoO2(acac)2(g) + 11 O* → Mo(s) + 10 CO(g) + 7 H2O(g)", "steps": [{"step": "MoO2(acac)2(g) → MoO2(acac)2*", "rev-vdW-DF2": [-7.17, 0.0, 3.7, 3.6, 3.6], "r²SCAN+rVV10": [-8.0, 0.0, 3.7, 3.6, 3.6], "optB88-vdW": [-6.97, 0.0, 3.7, 3.6, 3.6], "RPBE": [-3.54, 0.0, 3.7, 3.6, 3.6]}, {"step": "MoO2(acac)2* → MoO2(acac)* + acac*", "note": "Its lowest proposed path had no saddle. Any further barrier is the height of a pose on that path over the lowest one.", "rev-vdW-DF2": [-1.91, 7.7, 8.7, 9.4], "r²SCAN+rVV10": [-2.15, 0.55, 6.6, 7.8, 8.7], "optB88-vdW": [-1.71, 0.23, 10.0, 10.6, 11.1], "RPBE": [-1.48, 0.0, 13.0, 13.1, 13.1], "log10_prefactor": 12.6}, {"step": "MoO2(acac)* → MoO(acac)* + O*", "rev-vdW-DF2": [-0.87, 0.28, 9.9, 10.5, 10.8], "r²SCAN+rVV10": [-0.92, 0.32, 9.6, 10.2, 10.6], "optB88-vdW": [-0.94, 0.25, 10.2, 10.7, 11.0], "RPBE": [-0.99, 0.11, 11.8, 12.0, 12.1], "bonds_at_the_saddle": "Mo–O 2.62 Å", "log10_prefactor": 13.0}, {"step": "MoO(acac)* → MoO* + acac*", "rev-vdW-DF2": [0.17, 0.67, 6.0, 7.3, 8.2], "r²SCAN+rVV10": [0.23, 0.77, 4.9, 6.4, 7.4], "optB88-vdW": [0.18, 0.54, 7.3, 8.4, 9.2], "RPBE": [-0.06, 0.21, 10.9, 11.4, 11.7], "bonds_at_the_saddle": "Mo–C 3.02 Å", "log10_prefactor": 13.2}, {"step": "acac* → CH3C(O)CHC(CH2)O* + H*", "times": "2", "rev-vdW-DF2": [-0.64, 0.38, 10.0, 10.5, 10.9], "r²SCAN+rVV10": [-0.77, 0.36, 10.1, 10.6, 11.0], "optB88-vdW": [-0.58, 0.42, 9.6, 10.2, 10.6], "RPBE": [-0.47, 0.53, 8.4, 9.2, 9.8], "bonds_at_the_saddle": "C–H 1.46 Å", "log10_prefactor": 13.8}, {"step": "CH3C(O)CHC(CH2)O* → CH2C(O)CHC(CH2)O* + H*", "times": "2", "rev-vdW-DF2": [-0.37, 0.55, 7.9, 8.8, 9.3], "r²SCAN+rVV10": [0.56, 7.8, 8.6, 9.2], "optB88-vdW": [-0.36, 0.6, 7.4, 8.3, 9.0], "RPBE": [-0.2, 0.75, 5.7, 6.9, 7.8], "bonds_at_the_saddle": "C–H 1.46 Å", "log10_prefactor": 13.6}, {"step": "CH2C(O)CHC(CH2)O* → CH2C(O)CHC(CH)O* + H*", "times": "2", "rev-vdW-DF2": [-0.73, 0.47, 9.5, 10.0, 10.5], "r²SCAN+rVV10": [-0.85, 0.46, 9.6, 10.2, 10.6], "optB88-vdW": [-0.66, 0.58, 8.3, 9.1, 9.6], "RPBE": [-0.54, 0.72, 6.8, 7.8, 8.6], "bonds_at_the_saddle": "C–H 1.56 Å", "log10_prefactor": 14.2}, {"step": "CH2C(O)CHC(CH)O* → CH2C(O)CHC(C)O* + H*", "times": "2", "rev-vdW-DF2": [-0.62, 0.3, 10.9, 11.4, 11.7], "r²SCAN+rVV10": [-0.69, 0.31, 10.8, 11.2, 11.5], "optB88-vdW": [-0.65, 0.33, 10.5, 11.0, 11.4], "RPBE": [-0.66, 0.32, 10.7, 11.2, 11.5], "bonds_at_the_saddle": "C–H 1.50 Å", "log10_prefactor": 14.0}, {"step": "CH2C(O)CHC(C)O* → CH2C(O)CC(C)O* + H*", "times": "2", "rev-vdW-DF2": [-0.05, 1.07, 3.6, 5.3, 6.5], "r²SCAN+rVV10": [-0.11, 1.12, 3.1, 4.9, 6.1], "optB88-vdW": [0.12, 1.28, 1.3, 3.4, 4.9], "RPBE": [0.12, 1.29, 1.2, 3.3, 4.8], "bonds_at_the_saddle": "C–H 1.61 Å", "log10_prefactor": 14.7}, {"step": "CH2C(O)CC(C)O* → CHC(O)CC(C)O* + H*", "times": "2", "rev-vdW-DF2": [-0.58, 0.39, 10.1, 10.7, 11.0], "r²SCAN+rVV10": [-0.66, 0.4, 10.0, 10.6, 11.0], "optB88-vdW": [-0.6, 0.44, 9.6, 10.2, 10.7], "RPBE": [-0.62, 0.4, 10.0, 10.5, 10.9], "bonds_at_the_saddle": "C–H 1.54 Å", "log10_prefactor": 14.1}, {"step": "CHC(O)CC(C)O* → CC(O)CC(C)O* + H*", "times": "2", "rev-vdW-DF2": [0.08, 0.91, 5.1, 6.5, 7.5], "r²SCAN+rVV10": [0.01, 0.92, 5.0, 6.4, 7.5], "optB88-vdW": [0.08, 1.01, 4.1, 5.7, 6.8], "RPBE": [0.03, 0.98, 4.4, 6.0, 7.1], "bonds_at_the_saddle": "C–H 1.64 Å", "log10_prefactor": 14.6}, {"step": "CC(O)CC(C)O* → CC(C)O* + CCO*", "times": "2", "rev-vdW-DF2": [-0.15, 1.2, 1.5, 3.7, 5.2], "r²SCAN+rVV10": [-0.18, 1.2, 1.6, 3.7, 5.2], "optB88-vdW": [-0.11, 1.28, 0.7, 2.9, 4.5], "RPBE": [-0.25, 1.19, 1.7, 3.8, 5.3], "bonds_at_the_saddle": "C–C 2.17 Å", "log10_prefactor": 14.2}, {"step": "CC(C)O* → CCO* + C*", "times": "2", "rev-vdW-DF2": [-0.25, 1.03, 3.2, 5.0, 6.3], "r²SCAN+rVV10": [-0.33, 1.06, 2.8, 4.7, 6.1], "optB88-vdW": [-0.31, 1.03, 3.2, 5.0, 6.3], "RPBE": [-0.34, 0.98, 3.7, 5.5, 6.7], "bonds_at_the_saddle": "C–C 2.15 Å", "log10_prefactor": 14.1}, {"step": "MoO* → Mo(s) + O*, as at a kink, with no saddle by assumption", "reaction_energy_eV": {"rev-vdW-DF2": -0.34, "r²SCAN+rVV10": -0.37, "optB88-vdW": -0.3, "RPBE": -0.28}}, {"step": "CCO* → CO* + C*", "times": "10", "rev-vdW-DF2": [0.04, 0.85, 4.3, 5.8, 6.9], "r²SCAN+rVV10": [0.06, 0.98, 2.9, 4.7, 6.0], "optB88-vdW": [0.04, 0.85, 4.3, 5.8, 6.9], "RPBE": [0.0, 0.85, 4.3, 5.9, 6.9], "bonds_at_the_saddle": "C–C 1.98 Å", "log10_prefactor": 13.3}, {"step": "CO* → CO(g)", "times": "10", "rev-vdW-DF2": [2.23, 2.23, -7.3, -3.2, -0.4], "r²SCAN+rVV10": [2.42, 2.42, -9.3, -4.9, -1.8], "optB88-vdW": [2.12, 2.12, -6.1, -2.3, 0.4], "RPBE": [1.59, 1.59, -0.5, 2.4, 4.4], "log10_prefactor": 16.4}, {"step": "2 C* → C2*", "times": "6", "rev-vdW-DF2": [-0.3, 1.32, -0.6, 1.9, 3.6], "r²SCAN+rVV10": [-0.34, 1.4, -1.5, 1.1, 3.0], "optB88-vdW": [-0.32, 1.34, -0.8, 1.7, 3.5], "RPBE": [-0.36, 1.28, -0.1, 2.2, 3.9], "bonds_at_the_saddle": "C–C 1.97 Å", "log10_prefactor": 13.5}, {"step": "C2* + O* → CCO*", "times": "6", "rev-vdW-DF2": [1.62, 1.89, -7.2, -3.7, -1.3], "r²SCAN+rVV10": [1.78, 2.08, -9.2, -5.4, -2.7], "optB88-vdW": [1.64, 1.9, -7.4, -3.8, -1.4], "RPBE": [1.56, 1.85, -6.9, -3.4, -1.0], "bonds_at_the_saddle": "C–O 1.71 Å", "log10_prefactor": 12.9}, {"step": "H* + O* → OH*", "times": "14", "rev-vdW-DF2": [0.78, 1.6, -3.4, -0.5, 1.6], "r²SCAN+rVV10": [0.85, 1.74, -5.0, -1.8, 0.5], "optB88-vdW": [0.78, 1.66, -4.1, -1.1, 1.1], "RPBE": [0.66, 1.68, -4.3, -1.2, 1.0], "bonds_at_the_saddle": "O–H 1.29 Å", "log10_prefactor": 13.6}, {"step": "2 OH* → H2O* + O*", "times": "7", "note": "Its lowest proposed path had no saddle. Any further barrier is the height of a pose on that path over the lowest one.", "rev-vdW-DF2": [0.94, 0.94, 3.2, 4.7, 5.8], "r²SCAN+rVV10": [1.05, 1.05, 2.0, 3.7, 4.9], "optB88-vdW": [0.99, 0.99, 2.7, 4.3, 5.4], "RPBE": [1.0, 1.23, -0.4, 1.7, 3.2], "log10_prefactor": 13.0}, {"step": "H2O* → H2O(g)", "times": "7", "rev-vdW-DF2": [0.85, 0.85, 6.8, 8.2, 9.1], "r²SCAN+rVV10": [0.98, 0.98, 5.4, 7.1, 8.2], "optB88-vdW": [0.85, 0.85, 6.8, 8.2, 9.2], "RPBE": [0.47, 0.47, 10.8, 11.5, 12.0], "log10_prefactor": 15.7}]}, {"dose": "O3", "sum": "11/3 O3(g) → 11 O*", "steps": [{"step": "O3(g) → 3 O*", "times": "11/3", "note": "No minimum was found for O3*, whose pieces stand for it.", "rev-vdW-DF2": [-14.05, 0.0, 5.1, 5.0, 5.0], "r²SCAN+rVV10": [-15.09, 0.0, 5.1, 5.0, 5.0], "optB88-vdW": [-14.18, 0.0, 5.1, 5.0, 5.0], "RPBE": [-12.84, 0.0, 5.1, 5.0, 5.0]}]}]}, "competing_reactions": {"fastest_steps_of_each_reactant_and_ligand": {"MoO2(acac)2*": [{"step": "MoO2(acac)2* → MoO(acac)2* + O*", "rev-vdW-DF2": [-1.41, 0.14, 10.9, 11.1, 11.3], "r²SCAN+rVV10": [-1.65, 0.14, 10.8, 11.1, 11.3], "optB88-vdW": [-1.26, 0.15, 10.8, 11.0, 11.2], "RPBE": [-0.81, 0.15, 10.7, 11.0, 11.2], "bonds_at_the_saddle": "Mo–O 3.33 Å", "log10_prefactor": 12.3}, {"step": "MoO2(acac)2* → MoO2(acac)* + acac*", "values": "as above"}, {"step": "MoO2(acac)2* → MoO2(CH3C(O)CHC(CH2)O)(acac)* + H*", "rev-vdW-DF2": [-1.48, 0.59, 7.7, 8.6, 9.3], "r²SCAN+rVV10": [-1.71, 0.5, 8.6, 9.4, 9.9], "optB88-vdW": [-1.28, 0.62, 7.3, 8.3, 9.1], "RPBE": [-0.7, 0.42, 9.5, 10.1, 10.6], "bonds_at_the_saddle": "C–H 1.40 Å", "log10_prefactor": 13.8}, {"step": "MoO2(acac)2* → MoO2(acac)2(g)", "rev-vdW-DF2": [7.17, 7.17, -55.4, -41.9, -32.5], "r²SCAN+rVV10": [8.0, 8.0, -64.3, -49.3, -38.8], "optB88-vdW": [6.97, 6.97, -53.3, -40.2, -31.0], "RPBE": [3.54, 3.54, -16.8, -10.0, -5.3], "log10_prefactor": 21.1}], "acac*": [{"step": "acac* → CH3C(O)CHC(CH2)O* + H*", "values": "as above"}, {"step": "acac* + O* → CH3C(O)CHC(CH2)O* + OH*", "rev-vdW-DF2": [0.14, 1.26, 0.3, 2.5, 4.1], "r²SCAN+rVV10": [0.08, 1.33, -0.5, 1.9, 3.6], "optB88-vdW": [0.2, 1.14, 1.6, 3.6, 5.0], "RPBE": [0.19, 1.04, 2.6, 4.4, 5.7], "bonds_at_the_saddle": "C–H 1.46 Å, H–O 1.19 Å", "log10_prefactor": 13.6}]}, "the_precursor_alone": {"about": "One dose and purge of the precursor on the clean face at 400 °C, in rev-vdW-DF2's simulation.", "gases_given_off_less_taken_up_per_nm2": {"H2(g)": 15, "CO(g)": 12, "MoO2(acac)2(g)": -2.1}, "left_on_each_nm2": {"C*": 5.3, "C2*": 1.9, "O*": 0.85}, "one_of_its_routes": "MoO2(acac)2(g) → Mo(s) + 6 CO(g) + 7 H2(g) + 4 C*", "steps": [{"step": "MoO2(acac)2(g) → MoO2(acac)2*", "values": "as above"}, {"step": "MoO2(acac)2* → MoO2(acac)* + acac*", "values": "as above"}, {"step": "MoO2(acac)* → MoO(acac)* + O*", "values": "as above"}, {"step": "MoO(acac)* → MoO* + acac*", "values": "as above"}, {"step": "acac* → CH3C(O)CHC(CH2)O* + H*", "times": "2", "values": "as above"}, {"step": "CH3C(O)CHC(CH2)O* → CH2C(O)CHC(CH2)O* + H*", "times": "2", "values": "as above"}, {"step": "CH2C(O)CHC(CH2)O* → CH2C(O)CHC(CH)O* + H*", "times": "2", "values": "as above"}, {"step": "CH2C(O)CHC(CH)O* → CH2C(O)CHC(C)O* + H*", "times": "2", "values": "as above"}, {"step": "CH2C(O)CHC(C)O* → CH2C(O)CC(C)O* + H*", "times": "2", "values": "as above"}, {"step": "CH2C(O)CC(C)O* → CHC(O)CC(C)O* + H*", "times": "2", "values": "as above"}, {"step": "CHC(O)CC(C)O* → CC(O)CC(C)O* + H*", "times": "2", "values": "as above"}, {"step": "CC(O)CC(C)O* → CC(C)O* + CCO*", "times": "2", "values": "as above"}, {"step": "CC(C)O* → CCO* + C*", "times": "2", "values": "as above"}, {"step": "CCO* → CO* + C*", "times": "4", "values": "as above"}, {"step": "MoO* → Mo(s) + O*, as at a kink, with no saddle by assumption", "values": "as above"}, {"step": "C* + O* → CO*", "times": "2", "rev-vdW-DF2": [1.35, 1.9, -6.9, -3.4, -0.9], "r²SCAN+rVV10": [1.5, 2.06, -8.6, -4.8, -2.1], "optB88-vdW": [1.36, 1.9, -6.9, -3.4, -0.9], "RPBE": [1.21, 1.83, -6.2, -2.8, -0.4], "bonds_at_the_saddle": "C–O 1.81 Å", "log10_prefactor": 13.3}, {"step": "CO* → CO(g)", "times": "6", "values": "as above"}, {"step": "2 H* → H2*", "times": "7", "rev-vdW-DF2": [1.09, 1.13, 1.6, 3.8, 5.3], "r²SCAN+rVV10": [1.22, 1.23, 0.1, 2.6, 4.3], "optB88-vdW": [1.1, 1.15, 1.4, 3.6, 5.1], "RPBE": [1.1, 1.13, 1.5, 3.7, 5.2], "bonds_at_the_saddle": "H–H 1.11 Å", "log10_prefactor": 13.7}, {"step": "H2* → H2(g)", "times": "7", "rev-vdW-DF2": [0.44, 0.44, 10.3, 11.0, 11.5], "r²SCAN+rVV10": [0.57, 0.57, 8.9, 9.9, 10.5], "optB88-vdW": [0.41, 0.41, 10.6, 11.3, 11.8], "RPBE": [0.27, 0.27, 12.1, 12.5, 12.8], "log10_prefactor": 14.9}]}, "by_thermodynamics": {"about": "Each reactant's most favourable overall reaction by itself or with the film, whatever its rate, among the calculated solids and this network's gases, by rev-vdW-DF2's free energy at 300 °C.", "MoO2(acac)2": {"reaction": "22 Mo(s) + MoO2(acac)2(g) → 10 Mo2C(s) + 3 MoO2(s) + 7 H2(g)", "electronic energy, and free energy at 200, 300 and 400 °C with each gas at 1 bar, in eV": {"rev-vdW-DF2": [-9.83, -14.19, -14.71, -15.26], "r²SCAN+rVV10": [-9.15, -13.51, -14.02, -14.58], "optB88-vdW": [-9.86, -14.22, -14.74, -15.29], "RPBE": [-4.79, -9.15, -9.66, -10.22]}, "agreement": "The functionals agree on the sign at 300 °C, where they differ by up to 5.08 eV, or 38% of its mean size."}, "O3": {"reaction": "3/2 Mo(s) + O3(g) → 3/2 MoO2(s)", "electronic energy, and free energy at 200, 300 and 400 °C with each gas at 1 bar, in eV": {"rev-vdW-DF2": [-10.72, -9.65, -9.43, -9.23], "r²SCAN+rVV10": [-11.53, -10.45, -10.24, -10.03], "optB88-vdW": [-11.21, -10.13, -9.92, -9.71], "RPBE": [-9.26, -8.18, -7.97, -7.76]}, "agreement": "The functionals agree on the sign at 300 °C, where they differ by up to 2.27 eV, or 24% of its mean size."}}, "decomposition_in_the_gas": {"method": "Single points in Gaussian bases in our DFT code, on PBE0-D3(BJ) structures, for the single steps that a search with the learned potential OrbMol-v2 found likeliest. Saddles have transition-state theory's rates, and bonds that break without one a ceiling, from rejoining at every collision. The rates are for 10 Pa of the vapour in 100 Pa of N2, and are forward ones alone, so less is lost where the products rejoin. Surfaces, chains and routes of several steps aren't counted, and can be far faster. Against 5 measured rates of silanes' and aluminium alkyls' eliminations at high pressure, the rates were off by a mean factor of 18.1 in ωB97M-V, 19.8 in PBE0-D3(BJ) and 86.0 in r²SCAN-D4. As free-energy barriers, in ωB97M-V, 8 differences between them of over 0.2 eV (0.68 on average) were 29% off, and 100% had the right sign. So ωB97M-V missed our pass mark (tenfold, with differences under 50% off and 85% right in sign). No transition metal's rate was checked, nor the slowing at low pressure. These rates aren't in the simulation.", "MoO2(acac)2": {"fastest_at_400_°C": "MoO2(acac)2 → MoO2(CH3C(O)CHC(CH2)O) + Hacac", "log10 of the calculated channels' forward rate per second at 200, 300 and 400 °C": {"ωB97M-V": [-7.6, -4.1, -1.4], "PBE0-D3(BJ)": [-6.2, -2.9, -0.6], "r²SCAN-D4": [-5.9, -2.7, -0.4], "ωB97M(2)": [-8.1, -4.5, -2.0], "CCSD(T)": [-8.0, -4.4, -1.9]}}, "O3": {"fastest_at_400_°C": "O3 → O2 + O", "log10 of a ceiling on the calculated channels' forward rate per second at 200, 300 and 400 °C": {"ωB97M-V": [0.5, 1.8, 2.7], "PBE0-D3(BJ)": [0.5, 1.8, 2.7], "r²SCAN-D4": [-1.4, 0.2, 1.4], "ωB97M(2)": [0.3, 1.6, 2.5], "CCSD(T)": [-1.6, 0.1, 1.3]}}}}, "simulated_growth": {"about": "Simulated every 25 °C. Growth is the metal's atoms a nm² in the last cycle, and counts from 0.15. It's unlimited, as in chemical vapour deposition, if it's over 30 or if a dose of the precursor by itself still deposits over a quarter as much after 200 to 1,900 s of it, on the shared steps, which lack any traps or routes that this cycle's add. That deposit may then still be changing, by tenfold or more. What one reactant deposits otherwise is named at about that share, and etching is a net loss of the metal. Such rates assume an endless supply of gas. Self-limited growth needn't be saturated, since the cycle may clear the residues that stop a reactant by itself. A window is where growth is self-limited, the metal's share of the deposit is within 9 at.% of the film's, the precursor doesn't go on depositing with its residues, and no foreign solid is named. One is named only if it's favoured at the end of every dose (in unlimited growth, of the precursor's), among the elements and the incomplete set of compounds, nearly all binary, that were calculated. The face also has to hold over one atom a nm² of each of its foreign elements, even if only in whole ligands, so a solid may be favoured within a window too. Of several, the one that gains most for each of its atoms is named, though another may be more stable. All four functionals put every checked deposition from a halide, a carbonyl or RuO4 too far uphill, by about half of its enthalpy's mean size, so a lack of growth, or etching, may be false even where they agree.", "doubt": "In the model all sites are alike, and each fragment and top has the best place that was found, so on this face every site can act as the step's edge, and the terraces have no paths of their own. As the precursor lands, a ligand already lets go of much of its hold on the metal, so its binding includes that, and its first barriers aren't those of the whole molecule. Whether a search finds such a form is partly chance, and can make similar precursors' binding differ by over 2 eV. The precursor's carbon has no sink in the model's main runs, so any that stays shuts the face, and limits the growth by assumption. A lack of deposition by the precursor alone, or a window's upper end, is therefore no sign that it's stable. In the other limit, if its carbon can also become graphite with no barrier, which may be too easy, the precursor alone first goes on depositing at 500 °C in rev-vdW-DF2. Only bare C atoms and chains become graphite, so any other fragments can jam the face, and delay that by over 100 K. Near or below the simulated amounts of C* and O*, DFT's layers rebuild the face or react, so their saturation is unsure, and a real face may go on reacting.", "rev-vdW-DF2": {"outcomes": {"50 to 225 °C": "no growth of Mo, with solid MoO2 favoured", "250 to 275 °C": "no growth of Mo, with solid C favoured", "300 to 650 °C": "no growth of Mo, with solid MoO2 favoured"}, "°C": [100, 150, 200, 250, 300, 350, 400], "Mo in a cycle": [0, 0, 0, 0, 0, 0, 0], "Mo from the precursor alone, with no sink for its carbon": [0, 0, 0, 0, 0.022, 0, 0], "Mo from the precursor alone, if its residues can form solids, and its carbon graphite, with no barrier": [0, 0, 0, 0, 0, 0, 0], "C left in broken ligands by its first dose": [9.3, 8.4, 9.2], "at_400_°C_where_the_cycles_give_no_growth": {"left_on_each_nm2": {"O*": 22}}}, "r²SCAN+rVV10": {"outcomes": {"50 to 275 °C": "no growth of Mo, with solid MoO2 favoured", "300 to 325 °C": "no growth of Mo, with solid C favoured", "350 to 650 °C": "no growth of Mo, with solid MoO2 favoured"}, "°C": [100, 150, 200, 250, 300, 350, 400], "Mo in a cycle": [0, 0, 0, 0, 0, 0, 0], "Mo from the precursor alone, with no sink for its carbon": [0, 0, 0, 0, 0, 0.015, 0], "Mo from the precursor alone, if its residues can form solids, and its carbon graphite, with no barrier": [0, 0.0065, 0.0052, 0, 0, 0, 0], "C left in broken ligands by its first dose": [10, 8.7], "at_400_°C_where_the_cycles_give_no_growth": {"left_on_each_nm2": {"O*": 22}}}, "optB88-vdW": {"outcomes": {"50 to 225 °C": "no growth of Mo, with solid MoO2 favoured", "250 to 300 °C": "no growth of Mo, with solid C favoured", "325 to 650 °C": "no growth of Mo, with solid MoO2 favoured"}, "°C": [100, 150, 200, 250, 300, 350, 400], "Mo in a cycle": [0, 0, 0, 0, 0, 0, 0], "Mo from the precursor alone, with no sink for its carbon": [0, 0, 0, 0, 0.019, 0, 0], "Mo from the precursor alone, if its residues can form solids, and its carbon graphite, with no barrier": [0, 0, 0, 0, 0, 0, 0], "C left in broken ligands by its first dose": [8.2, 8.5], "at_400_°C_where_the_cycles_give_no_growth": {"left_on_each_nm2": {"O*": 22}}}, "RPBE": {"outcomes": {"50 to 625 °C": "no growth of Mo, with solid Mo4O11 favoured", "650 °C": "etching, with solid Mo4O11 favoured"}, "°C": [100, 150, 200, 250, 300, 350, 400], "Mo in a cycle": [0, 0, 0, 0, 0, 0, 0], "Mo from the precursor alone, with no sink for its carbon": [0, 0, 0, 0, 0, 0.016, 0], "Mo from the precursor alone, if its residues can form solids, and its carbon graphite, with no barrier": [0, 0, -0.0098, 0, 0, 0, 0.12], "C left in broken ligands by its first dose": [8.9, 10, 9.9, 9.8, 7.7, 6.8, 6.1], "at_400_°C_where_the_cycles_give_no_growth": {"left_on_each_nm2": {"O*": 22}}}, "rev-vdW-DF2, if every adsorbate crowds every other": {"50 to 75 °C": "no growth of Mo, with solid MoO2 favoured", "100 to 125 °C": "no growth of Mo, with solid C favoured", "150 to 175 °C": "no growth of Mo, with solid MoO2 favoured", "200 to 275 °C": "no growth of Mo, with solid C favoured", "300 to 650 °C": "no growth of Mo, with solid MoO2 favoured"}}, "one_simulated_cycle": {"about": "Cycle 3 of rev-vdW-DF2's simulation at 400 °C, on each nm². Only the largest amounts are given.", "doses": [{"dose": "MoO2(acac)2", "gases_given_off_less_taken_up": {"O2(g)": 0.0058}, "left_after_its_purge": {"O*": 22}}, {"dose": "O3", "gases_given_off_less_taken_up": {"O2(g)": 22000000, "O3(g)": -15000000}, "left_after_its_purge": {"O*": 22}}]}, "simulated_window_up_to_400_°C": {"rev-vdW-DF2": "none", "r²SCAN+rVV10": "none", "optB88-vdW": "none", "RPBE": "none", "agreement": "No functional has one.", "rev-vdW-DF2, if every adsorbate crowds every other": "none"}}